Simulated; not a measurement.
{"formula": "Ba4RhAuZn2", "space_group": "P-6m2", "property": "electric field gradients and quadrupole couplings", "method": {"name": "r²SCAN+rVV10", "program": "dft", "known_error": "These runs use's own PAW data, which differ from the ground state's."}, "notes": ["The gradients are for atoms at rest. Vzz is the tensor's principal value of largest size. A coupling is the size of eQVzz/h, for the isotope's tabulated quadrupole moment Q (Stone, IAEA, INDC(NDS)-0833, 2021). A site's number counts its element's sites in the structure's order.", "Spin–orbit coupling is left out, which can move the gradients at and beside Au. In our tests it moved some heavy elements' by next to nothing, and Bi's in Bi₂Se₃ by over half."], "structure": {"cell": {"a": 4.529, "c": 16.898}, "sites": [["Ba", "2g", 0, 0, 0.3726], ["Ba", "2h", "1/3", "2/3", 0.1212], ["Rh", "1e", "2/3", "1/3", 0], ["Au", "1f", "2/3", "1/3", 0.5], ["Zn", "1a", 0, 0, 0], ["Zn", "1d", "1/3", "2/3", 0.5]], "relaxed_in": "r²SCAN+rVV10", "starting_structure": "a calculated one from the Open Quantum Materials Database"}, "values": {"sites": {"Ba1": {"Vzz_1e21_V_per_m2": -3.35, "asymmetry": 0.0, "isotope": "137Ba", "quadrupole_coupling_size_MHz": 19.1, "highest_NQR_line_MHz": 9.56}, "Ba2": {"Vzz_1e21_V_per_m2": -3.64, "asymmetry": 0.0, "isotope": "137Ba", "quadrupole_coupling_size_MHz": 20.7, "highest_NQR_line_MHz": 10.4}, "Rh": {"Vzz_1e21_V_per_m2": 6.97, "asymmetry": 0.0}, "Au": {"Vzz_1e21_V_per_m2": 26.2, "asymmetry": 0.0, "Vzz_axis": "along c", "isotope": "197Au", "quadrupole_coupling_size_MHz": 346, "highest_NQR_line_MHz": 173}, "Zn1": {"Vzz_1e21_V_per_m2": 8.71, "asymmetry": 0.0, "isotope": "67Zn", "quadrupole_coupling_size_MHz": 25.7, "highest_NQR_line_MHz": 7.7}, "Zn2": {"Vzz_1e21_V_per_m2": 6.99, "asymmetry": 0.0, "isotope": "67Zn", "quadrupole_coupling_size_MHz": 20.6, "highest_NQR_line_MHz": 6.18}}}, "ground_state": {"method": "r²SCAN+rVV10", "program": "dft", "energy_above_hull_meV_per_atom": 18, "magnetic_order": "none"}, "notes_on_the_results": {"notes": ["By Löwdin's projections in the DFT code, Au's d orbitals hold 9.70 electrons, and dxy + dx²−y² − (dxz + dyz)/2 − dz² is 0.00, with z along the axis of Vzz. These counts move charge from anions to cations, so they compare only between sites with like neighbours, and to about 0.03 electron. A positive imbalance makes Vzz more positive, but uneven p orbitals, which aren't counted, often outweigh it.", "The gradient at Au is less sure than the known error says. Those of linear gold(I) were 11 to 38% too small, and those of square-planar gold(III) up to 1.9 mm/s off, most of all where the measured one is near zero.", "At Ba1, Ba2, Rh, Zn1 and Zn2, a coarser mesh of k-points may change the gradient by up to a quarter, or by 0.04 × 10²¹ V/m² where it is small."]}, "run_times": {"this_property": ["r²SCAN+rVV10 single point with electric field gradients (8 atoms, 1,620 k-points): 2.6 min on 4 vCPUs (Intel Xeon).", "r²SCAN+rVV10 single point with electric field gradients on a coarser k-mesh as a check (8 atoms, 784 k-points): 48 s on 4 vCPUs (Intel Xeon).", "r²SCAN+rVV10 single point (8 atoms, 363 k-points): 47 s on 4 vCPUs (AMD EPYC).", "Together these used 17 vCPU-minutes."]}}